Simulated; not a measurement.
{"formula": "TlS", "space_group": "I4/mcm", "property": "orbital make-up of the electronic states", "method": {"name": "r²SCAN+rVV10, with Löwdin's projections of the states", "program": "our DFT code", "known_error": "In our tests on 61 crystals, our DFT code and VASP agreed within 0.05 eV on a centre and 1 point on a share nine times in ten, but another choice of orbitals often changes a share by 10 to 60% of itself, and typically moves a centre by 0.1 eV, or by 0.3 for an early metal's d and 0.7 for a metal's p."}, "notes": ["Our DFT code projects the states on free atoms' orbitals, made orthogonal by Löwdin's method, and our own script averages over energy, so counts and shares are approximate.", "A shell's centre is the mean energy of the middle 80% of its filled states, over all its element's atoms, and its marks are the means around their 10% and 90% points. Its count includes its share of the bonds, so a formally empty shell has one too.", "Energies are from the valence-band top, and states are counted down to −17 eV. A shell may have gaps between its marks, so its centre is a mean and needn't be a level. Weight in a distant band can pull a mark far out, and the centre too.", "The shares of the highest filled and the lowest empty state are means over any states that are degenerate with them. Those within 0.3 eV can differ, since a flatter band nearby can outweigh that state.", "The rest of the states lies in shells that aren't named, such as most elements' outer s, or in no orbital, as between the atoms.", "These states are calculated without spin–orbit coupling, which would split Tl 6p.", "The remaining notes are on the crystal's structure and ground state.", "Without spin–orbit coupling, a narrow gap in r²SCAN+rVV10 of a compound of Sb, Te, Hg or Tl can be too wide as well as too narrow."], "values": {"filled_shells": {"Tl 6s": {"electrons_per_atom": 1.5, "centre_eV": -5.34, "lower_mark_eV": -8.7, "upper_mark_eV": -1.8}, "Tl 6p": {"electrons_per_atom": 1.2, "centre_eV": null, "lower_mark_eV": null, "upper_mark_eV": -1.9}, "S 3p": {"electrons_per_atom": 4.5, "centre_eV": -2.53, "lower_mark_eV": -5.8, "upper_mark_eV": -1.2}}, "shares_within_0.3_eV_of_the_valence_band_top_percent": {"S 3p": 70, "Tl 6s": 27, "Tl 6p": 1, "the rest": 2}, "shares_within_0.3_eV_of_the_conduction_band_bottom_percent": {"S 3p": 40, "Tl 6s": 36, "Tl 6p": 17, "the rest": 7}, "shares_of_the_highest_filled_state_percent": {"S 3p": 71, "Tl 6s": 28, "the rest": 1}, "shares_of_the_lowest_empty_state_percent": {"Tl 6s": 37, "S 3p": 36, "Tl 6p": 20, "the rest": 8}}, "structure": {"cell": {"a": 7.761, "c": 6.855}, "sites": [["Tl", "4a", 0, 0, 0.25], ["Tl", "4b", 0, 0.5, 0.25], ["S", "8h", 0.1745, 0.6745, 0]], "relaxed_in": "r²SCAN+rVV10", "starting_structure": "a measured one from the Crystallography Open Database"}, "ground_state": {"method": "r²SCAN+rVV10", "program": "our DFT code", "energy_above_hull_meV_per_atom": 0, "magnetic_order": "none"}, "notes_on_the_results": {"notes": ["Part of Tl 6p lies far down, among the s bands, which pull its lower mark down to −13.5 eV, and can pull its centre too, which comes out at −5.67 eV, so neither is given as a value."]}, "run_times": {"this_property": ["Our DFT code, r²SCAN+rVV10 single point with density of states (8 atoms, 6×6×6 k-mesh, 11×11×11 k-mesh for the density of states): 9 s on 16 vCPUs (AMD EPYC)."]}}